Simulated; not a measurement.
{"formula": "Mn4AlGeC2", "space_group": "P-6m2", "property": "magnetocrystalline anisotropy and orbital moments", "method": {"name": "r²SCAN with spin–orbit coupling, in the projected form, by second variation, summed by tetrahedra", "program": "dft", "known_error": "On 20 ferromagnetic metals in our tests, given their measured structures and orders, it had the measured easy direction for 16 and the anisotropy constant within a factor of two for 10, but another order can reverse its sign. r²SCAN has no unique form for spins that can tilt. On 60 random magnets with small cells, in the DFT code but with smearing, older PAW data and coarser k-meshes, the spin–orbit part in its multicollinear form, which we trust less, differed from the projected form's by a median of 21%, and had the other sign for 6. In the projected form, second variation came within 10% of self-consistent runs for 56 of the 58 of those that had both."}, "notes": ["The anisotropy is for 0 K, and includes the dipolar energy. We haven't tested the orbital moments against measurements.", "The remaining notes are on the crystal's structure and ground state.", "r²SCAN can give a metal moments that are too large, or that the real one lacks, and can choose the wrong order."], "values": {"anisotropy_constant_MJ_per_m3": 0.24, "anisotropy_energy_meV_per_magnetic_atom": 0.034, "easy_axis": "c", "direction_is_clear_of_the_k_point_error": false, "orbital_moments_μB": {"spins along c": {"Mn1": 0.028, "Mn2": 0.024}, "spins along a": {"Mn1": 0.026, "Mn2": 0.026}}}, "structure": {"cell": {"a": 2.874, "c": 12.496}, "sites": [["Mn", "2g", 0, 0, 0.3416], ["Mn", "2h", "1/3", "2/3", 0.1681], ["Al", "1a", 0, 0, 0], ["Ge", "1d", "1/3", "2/3", 0.5], ["C", "2i", "2/3", "1/3", 0.2529]], "relaxed_in": "r²SCAN", "starting_structure": "a calculated one, made by putting other elements into a structure from the Materials Project or the Crystallography Open Database and relaxing it with the learned potential PET-OMat"}, "ground_state": {"method": "r²SCAN", "program": "dft", "energy_above_hull_meV_per_atom": 56, "magnetic_order": "antiferromagnetic"}, "notes_on_the_results": {"notes": ["In the calculated order, spins are parallel out to 2.87 Å, and opposed in all of the Mn1–Mn1 pairs at 3.96 Å and in none of the Mn1–Mn2 pairs at 3.96 Å. An element's sites are numbered as they come in the structure. The real crystal's pattern can be another.", "Spin–orbit coupling is added to the collinear state by second variation. In r²SCAN the spin moments within atomic spheres are Mn1 ±2.27, Mn2 ±2.22, C ±0.25 μB.", "The easy axis comes out as c. Spins at right angles to it, along a, cost 0.0336 meV per magnetic atom more, so K = 0.241 MJ/m³, to within about 0.170 from the k-points and how they are summed. K is too near its error, so which direction is easier isn't settled.", "In meV per magnetic atom, the energy along a less that along c is made of +0.089 from spin–orbit coupling in second variation with smearing, +0.047 from removing the smearing and −0.103 from the dipolar fields between the atoms (without a sample's shape). Half the change in each element's spin–orbit energy is Mn +0.086, Al +0.000, Ge +0.001, C +0.000. That splits what two elements cause together equally between them, and would add up to the first part if second order were exact. The shares leave out what removing the smearing adds, so they are at best a rough guide to which element causes the anisotropy.", "Orbital moments are means over a site's atoms, projected on orthogonalised (Löwdin) atomic orbitals, in second variation, and positive where parallel to the atom's spin.", "The dipolar part is summed over the spin density of the run without spin–orbit coupling. It leaves out each atom's field on itself, taking an atom to be all the points that lie nearest to it. With touching spheres as the atoms, it would be −0.102 meV per magnetic atom, in place of −0.103.", "In its projected form, r²SCAN sees the spin density only along the direction that is being tested, so a tilt of the spins away from that direction has no exchange field.", "The finest k-mesh has 13,689 points. The directions' energies are summed on it by tetrahedra, which have no smearing but converge more slowly with the k-mesh. The density, the spin and orbital moments and the elements' shares have a Gaussian smearing of 0.1 eV. The PAW data and the cutoff, of 528 eV, are the defaults of the DFT code."]}, "run_times": {"this_property": ["r²SCAN single point (8 atoms, 507 k-points, spin-polarised): 26 s on 4 vCPUs (Intel Xeon).", "NumPy and SciPy, dipolar sum over the spin density: 5 s on 4 vCPUs (Intel Xeon).", "r²SCAN single point with force-theorem magnetic anisotropy, continued from the converged state, 2 runs (8 atoms, 507 k-points, spin-polarised): 3.6 min (4,056-point k-mesh for the non-self-consistent bands) and 10 min (13,689-point k-mesh for the non-self-consistent bands) on 4 vCPUs (Intel Xeon).", "Together these used 57 vCPU-minutes."]}}